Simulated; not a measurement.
{"formula": "C13H11ClCuN3", "space_group": "Cmc2_1", "property": "band gap under pressure", "method": {"name": "r²SCAN+rVV10, from cells of slightly less and more volume with the shape and atoms relaxed, at 0 K", "program": "dft", "known_error": "In our tests of r²SCAN on nine mostly stiff crystals without moments, the gap's dE/d ln V was on average 1.0 eV from the measured one and its dE/dP 7 meV per GPa, though a soft crystal's error per GPa can be many times that."}, "notes": ["Its molecules, chains or layers are only weakly bound to one another, so the modulus, and any slope per GPa, is rough.", "The remaining notes are on the crystal's structure and ground state.", "r²SCAN binds monovalent Cu in halides too weakly against divalent Cu and the metal, by 0.3 to 0.5 eV for each Cu atom in our tests against measurement. So it makes the real CuCl, CuBr and CuI unstable, and halides with less Cu too stable.", "r²SCAN+rVV10 puts Cu's and Ag's filled d levels too high, so such a compound's gap is typically 0.6 to 1.1 eV too narrow, and can close."], "structure": {"cell": {"a": 13.833, "b": 11.519, "c": 7.121}, "sites": [["Cu", "4a", 0, 0.1105, 0.0022], ["C", "4a", 0, 0.4906, 0.2332], ["C", "8b", 0.0852, 0.3202, 0.1176], ["C", "8b", 0.0874, 0.4351, 0.196], ["C", "8b", 0.1724, 0.263, 0.0785], ["C", "8b", 0.1789, 0.4867, 0.2321], ["C", "8b", 0.2371, 0.0699, 0.6915], ["C", "8b", 0.2392, 0.1837, 0.6115], ["N", "4a", 0, 0.2661, 0.0797], ["N", "8b", 0.1537, 0.2384, 0.5751], ["H", "4a", 0, 0.4219, 0.7903], ["H", "8b", 0.0964, 0.1861, 0.5489], ["H", "8b", 0.157, 0.3093, 0.4917], ["H", "8b", 0.1699, 0.1766, 0.0172], ["H", "8b", 0.1676, 0.0297, 0.7197], ["H", "8b", 0.1805, 0.4268, 0.7925], ["Cl", "4a", 0, 0.054, 0.3749]], "relaxed_in": "r²SCAN+rVV10", "starting_structure": "a measured one from the Crystallography Open Database"}, "values": {"gap_slope_with_pressure_meV_per_GPa": -190, "gap_slope_with_log_volume_eV": 2.69, "least_direct_gap_slope_with_log_volume_eV": 2.58, "hydrostatic_bulk_modulus_GPa": 14.1}, "ground_state": {"method": "r²SCAN+rVV10", "program": "dft", "energy_above_hull_meV_per_atom": 166, "band_gap_eV": 1.5, "magnetic_order": "none"}, "notes_on_the_results": {"notes": ["With 2% less and more volume (steps of 0.02 in ln V), and the shape and atoms relaxed, the pressure changes by +0.31 and −0.26 GPa, which is a bulk modulus of 14.1 GPa. Each 1% of volume changes a by 0.31%, b by 0.09% and c by 0.60%.", "The r²SCAN+rVV10 gap changes by −52 meV when squeezed and by +55 meV when stretched, so dE/d ln V is 2.69 eV and dE/dP is −190.3 meV per GPa.", "The least direct gap changes by −50 meV when squeezed and by +53 meV when stretched, so its dE/d ln V is 2.58 eV and its dE/dP is −182.8 meV per GPa.", "The remaining notes are on the crystal's structure and ground state.", "Its volume ends 5% smaller than in the measured structure from which it began. The calculation leaves out thermal and zero-point expansion."]}, "run_times": {"this_property": ["r²SCAN+rVV10 relaxation in a fixed cell, 8 runs (58 atoms, 64 k-points): from 23 s (2 steps) to 77 s (8 steps) on 16 vCPUs (AMD EPYC), summing to 6.2 min.", "r²SCAN+rVV10 single point with band energies, 3 runs (58 atoms, 16 k-points, bands at 32 k-points): 20 to 26 s each on 16 vCPUs (AMD EPYC), summing to 69 s.", "Together these used 2.0 vCPU-hours."]}}